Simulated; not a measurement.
{"series": "Interstitials at the Lomer edge dislocation (P core) in InP", "what_changes": "the defect", "about": "These values are gathered from the members' own records, and the series may have further members that aren't given here. A pair of members is compared in the methods that have both. The methods disagree on it if two put it in opposite orders, each by more than any stated margin, and it's otherwise too close to tell if one is within that margin. Signs are counted likewise. A percentage is null where the mean size is within the margin. Agreement between methods doesn't show that they're right.", "quantities": [{"quantity": "the binding energy at the best place found, with the Fermi level at mid-gap unless a note says otherwise, in eV (positive for attraction)", "methods_and_checks": ["Plane-wave PAW DFT, on periodic arrays of dislocations 1 to 4 nm apart. r²SCAN relaxed the structures, and the other methods are single points. This kind of calculation missed its small check against measurements. In Si, r²SCAN binds neutral O 44% and neutral B 90% more strongly than measured, and neutral Au 53% more weakly, though measurements average over sites. A weaker check of sites, mostly against images of nitride alloys, passed with 9 of 10: in eight cases in GaN, AlN and diamond (four from one experiment) r²SCAN puts the solute on the observed side of the core, as its size alone would, and in GaN it picks the dislocation that gathers more Al, but not the one that gathers more Mg. Binding energies in other hosts, and the charge levels, are unchecked."], "members": [{"member": "Li", "note": "Its charge is +1 at the core and +1 in the perfect crystal. Its record lists other doubts.", "r²SCAN": -0.02, "HSE06": -0.02, "dielectric-dependent r²SCAN hybrid": -0.02}, {"member": "Be", "note": "Its charge is 0 at the core and +2 in the perfect crystal. Its record lists doubts.", "r²SCAN": 0.61, "HSE06": 0.45, "dielectric-dependent r²SCAN hybrid": 0.66}, {"member": "O", "note": "Its record lists other doubts.", "r²SCAN": 0.97, "HSE06": 0.99, "dielectric-dependent r²SCAN hybrid": 1.0}, {"member": "F", "note": "Its charge is −1 at the core and −1 in the perfect crystal. Its record lists doubts.", "r²SCAN": 0.92, "HSE06": 0.98, "dielectric-dependent r²SCAN hybrid": 0.97}], "agreement": {"margin": 0.03, "all methods": {"on_each_member's_sign": {"agree": 3, "disagree": 0, "too_close_to_tell": 1}, "on_each_pair's_order": {"agree": 5, "disagree": 0, "too_close_to_tell": 1}}, "HSE06 against r²SCAN": {"on_each_member's_sign": {"agree": 3, "disagree": 0, "too_close_to_tell": 1}, "on_each_pair's_order": {"agree": 5, "disagree": 0, "too_close_to_tell": 1}, "mean_difference": -0.02, "mean_absolute_difference_as_percent_of_the_mean_size": 9.5, "mean_absolute_difference_in_changes_between_members_as_percent_of_their_mean_size": 20.7}, "dielectric-dependent r²SCAN hybrid against r²SCAN": {"on_each_member's_sign": {"agree": 3, "disagree": 0, "too_close_to_tell": 1}, "on_each_pair's_order": {"agree": 5, "disagree": 0, "too_close_to_tell": 1}, "mean_difference": 0.0325, "mean_absolute_difference_as_percent_of_the_mean_size": 5.2, "mean_absolute_difference_in_changes_between_members_as_percent_of_their_mean_size": 5.2}}}]}